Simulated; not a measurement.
{"formula": "Ba3Rh4Sn4", "space_group": "I-43m", "property": "Mössbauer parameters", "of": {"nucleus": "119Sn"}, "method": {"name": "r²SCAN", "program": "dft", "known_error": "In our tests its isomer shifts missed 27 measured ones by 0.12 mm/s on average, and its splittings were typically a quarter off, and too large for tin(II)."}, "notes": ["The parameters are for atoms at rest. Velocities are for the γ ray of 23.87 keV. The splitting has the sign of eQVzz, for the excited level's tabulated quadrupole moment Q of −132 mb (Stone, IAEA, INDC(NDS)-0833, 2021).", "The isomer shift is against CaSnO₃ or SnO₂, from the density at the nucleus by a straight line that is fitted to the measured shifts of 27 sites. How well it ranks similar crystals hasn't been tested.", "Spin–orbit coupling is left out, which can move the gradients at and beside Sn. In our tests it moved some heavy elements' by next to nothing, and Bi's in Bi₂Se₃ by over half."], "values": {"sites": {"Sn": {"isomer_shift_mm_per_s": 1.92, "quadrupole_splitting_mm_per_s": 1.14, "Vzz_1e21_V_per_m2": -13.8, "asymmetry": 0, "Vzz_axis": "along ⟨111⟩ (towards a neighbouring Rh)"}}}, "structure": {"cell": {"a": 8.261}, "sites": [["Ba", "6b", 0, 0.5, 0.5], ["Rh", "8c", 0.1239, 0.1239, 0.1239], ["Sn", "8c", 0.3094, 0.3094, 0.3094]], "relaxed_in": "r²SCAN", "starting_structure": "a calculated one, made by putting other elements into a structure from the Materials Project or the Crystallography Open Database and relaxing it with the learned potential PET-OMat"}, "ground_state": {"method": "r²SCAN", "program": "dft", "energy_above_hull_meV_per_atom": 3, "magnetic_order": "none"}, "notes_on_the_results": {"notes": ["By Löwdin's projections, Sn's valence shell holds 1.37 s and 2.71 p electrons, of which the p orbital along the axis of Vzz holds 0.96 electrons, and the two across it 0.88 each on average. These counts move charge from anions to cations, so they compare only between sites with like neighbours, and to about 0.03 electron. In our tests an imbalance of under 0.2 electron followed the gradient poorly. In a few test crystals an s electron was worth about +3.6 mm/s of shift, and a p electron −0.4."]}, "run_times": {"this_property": ["r²SCAN single point with electric field gradients, 2 runs (11 atoms): 17 s (7×7×7 k-mesh) and 30 s (9×9×9 k-mesh) on 4 vCPUs (AMD EPYC).", "r²SCAN single point (11 atoms, 7×7×7 k-mesh): 26 s on 4 vCPUs (AMD EPYC).", "Together these used 4.9 vCPU-minutes."]}}